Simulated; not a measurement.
{"formula": "Sc6Mg5Sb", "space_group": "Cmmm", "property": "Mössbauer parameters", "of": {"nucleus": "121Sb"}, "method": {"name": "r²SCAN", "program": "dft", "known_error": "In our tests its isomer shifts missed 16 measured ones by 0.5 mm/s on average, and its quadrupole couplings missed 83 measured ones of various elements, three of them Sb's, by 10% in the median."}, "notes": ["The parameters are for atoms at rest. Velocities are for the γ ray of 37.13 keV. The coupling is eQVzz, for the ground level's tabulated quadrupole moment Q of −543 mb (Stone, IAEA, INDC(NDS)-0833, 2021).", "The hyperfine field rests on the calculated magnetic order, leaves out its orbital and dipolar parts, and isn't given as a value. At Sb in Pd₂MnSb it was 15% too large (Phys. Rev. C 13, OSTI 7362589).", "The isomer shift is against InSb, from the density at the nucleus by a straight line that is fitted to the measured shifts of 16 sites. In our tests that line put InSb itself at +0.47 mm/s, and not at zero. How well it ranks similar crystals hasn't been tested.", "Spin–orbit coupling is left out, which can move the gradients at and beside Sb. In our tests it moved some heavy elements' by next to nothing, and Bi's in Bi₂Se₃ by over half.", "The gradients are those of the magnetic state, whose order, uneven filling of the orbitals or slight distortion can give a site a gradient or an asymmetry that the structure's symmetry forbids.", "Where the asymmetry is near 1, the signs and Vzz's axis say little."], "caution": "The crystal's structure or ground state is in some doubt; see the notes after the results.", "structure": {"cell": {"a": 5.134, "b": 15.43, "c": 6.905}, "sites": [["Sc", "4k", 0, 0, 0.2538], ["Sc", "8n", 0, 0.3344, 0.2476], ["Mg", "2b", 0.5, 0, 0], ["Mg", "4i", 0, 0.1654, 0], ["Mg", "4j", 0, 0.1746, 0.5], ["Sb", "2c", 0.5, 0, 0.5]], "relaxed_in": "r²SCAN", "starting_structure": "a calculated one from the Alexandria database"}, "values": {"sites": {"Sb": {"isomer_shift_mm_per_s": 1.37, "quadrupole_coupling_mm_per_s": 0.82, "Vzz_1e21_V_per_m2": -1.87, "asymmetry": 0.92, "Vzz_axis": "at 51° to its shortest bond (to Sc)", "contact_hyperfine_field_T": null}}}, "ground_state": {"method": "r²SCAN", "program": "dft", "energy_above_hull_meV_per_atom": 44, "magnetic_order": "antiferromagnetic"}, "notes_on_the_results": {"notes": ["At Sb the calculation gives a contact hyperfine field of zero.", "By Löwdin's projections, Sb's valence shell holds 1.63 s and 4.20 p electrons, of which the p orbital along the axis of Vzz holds 1.40 electrons, and the two across it 1.40 each on average. These counts move charge from anions to cations, so they compare only between sites with like neighbours, and to about 0.03 electron. In our tests an imbalance of under 0.2 electron followed the gradient poorly. In a few test crystals an s electron was worth about −19 mm/s of shift, and a p electron +1.", "The remaining notes are on the crystal's structure and ground state.", "DFT often gives a metal weak moments that the real one lacks, so this one's may not be real.", "In its magnetic order, a distortion strains the crystal by up to 1.4% and shifts atoms by up to 0.02 Å, which is averaged out in the structure that is given."]}, "run_times": {"this_property": ["r²SCAN single point with electric field gradients, 2 runs (24 atoms, spin-polarised): 2.0 min (180 k-points) and 4.9 min (350 k-points) on 16 vCPUs (AMD EPYC).", "r²SCAN single point (24 atoms, 192 k-points, spin-polarised): 3.8 min on 16 vCPUs (AMD EPYC).", "Together these used 2.8 vCPU-hours."]}}